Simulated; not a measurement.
{"formula": "AgFe2GaTe4", "space_group": "I-42m", "property": "dielectric response", "method": {"name": "r²SCAN+rVV10 finite displacements for the vibrations and the Born charges, by forces and Berry phases, and PBEsol+U (U = 3.5 eV on Fe) perturbation theory for the electronic permittivity, at 0 K, in its magnetic order and averaged over that order's domains", "program": "dft", "known_error": "In our tests on magnetic insulators, nearly all with a U, PBEsol's electronic permittivity on its own structures was typically 17% above the measured one (17 crystals, whose mean errors ran from 5 to 40%), and in CrN, where it stood in as it does here, both permittivities were about 35% above those of one measured film."}, "notes": ["The indices and the reflectance, at normal incidence, hold well below the gap and above the vibrations, and the polarisability is by Clausius and Mossotti's relation. A single permittivity is a mean over directions, and the single index and the reflectance follow from the mean electronic permittivity. The principal indices are listed lowest first, and the birefringence is their spread.", "Tensors have x along a and y in the plane of a and b, and a Born tensor is that of the atom at its site's listed position, with a row for each direction of the field.", "The listed frequencies are harmonic, at Γ and transverse, with each degenerate set given once. Stability away from Γ wasn't calculated.", "The static permittivity is for a cell that keeps its shape, so it leaves out any part from a piezoelectric strain.", "The values leave out spin–orbit coupling.", "The remaining notes are on the crystal's structure and ground state.", "r²SCAN's large moments can open a gap in a chalcogenide or pnictide of Fe, Co or Ni that is really a metal, as FeSe is, though a real gap may also be over twice as wide.", "r²SCAN+rVV10 can choose the wrong magnetic order, or give one to a crystal that really has none."], "caution": "Some of these results are doubtful; see the notes after them.", "values": {"static_permittivity": 12.4, "electronic_permittivity": 10.9, "ionic_permittivity": 1.51, "refractive_index": 3.31, "principal_refractive_indices": [3.192, 3.361, 3.361], "birefringence": 0.17, "reflectance_below_the_gap": 0.287, "electronic_polarisability_Å3_per_formula_unit": 42.2, "static_permittivity_tensor": [[13.0, 0, 0], [0, 13.0, 0], [0, 0, 11.4]], "electronic_permittivity_tensor": [[11.3, 0, 0], [0, 11.3, 0], [0, 0, 10.2]], "born_charges_e": [{"site": "Ag", "mean": 0.75, "tensor": [[0.69, 0, 0], [0, 0.69, 0], [0, 0, 0.86]]}, {"site": "Fe", "mean": 1.64, "tensor": [[2.08, 0.03, 0], [-0.03, 2.08, 0], [0, 0, 0.74]]}, {"site": "Ga", "mean": 2.35, "tensor": [[2.11, 0, 0], [0, 2.11, 0], [0, 0, 2.82]]}, {"site": "Te", "mean": -1.59, "tensor": [[-1.74, 0.24, 0.35], [0.24, -1.74, 0.35], [0.19, 0.19, -1.29]]}], "infrared_active_frequencies_cm-1": [41, 55, 64, 131, 136, 193, 197, 201, 209, 213], "permittivity_that_each_adds": [0.0, 0.03, 0.0, 0.04, 0.11, 0.01, 0.1, 0.03, 0.94, 0.25], "other_optical_frequencies_cm-1": [75, 126, 128, 136, 195], "highest_polar_longitudinal_frequency_cm-1": 222}, "structure": {"cell": {"a": 6.135, "c": 12.218}, "sites": [["Ag", "2a", 0, 0, 0], ["Fe", "4d", 0, 0.5, 0.25], ["Ga", "2b", 0, 0, 0.5], ["Te", "8i", 0.2411, 0.2411, 0.3698]], "relaxed_in": "r²SCAN+rVV10", "starting_structure": "a calculated one from the Materials Project"}, "ground_state": {"method": "r²SCAN+rVV10", "program": "dft", "energy_above_hull_meV_per_atom": 83, "magnetic_order": "antiferromagnetic"}, "notes_on_the_results": {"notes": ["Perturbation theory here doesn't take r²SCAN with spin, so the electronic permittivity is PBEsol+U's, on the same structure. HSE06 gave no electronic permittivity. The response to a field didn't converge with the k-points of our usual mesh, and no finer one was run. So PBEsol stood in for HSE06, with a U of 3.5 eV on Fe. In our tests PBEsol+U's value was 8 to 34% above HSE06's in seven magnets, and 81% in one with a narrow gap, so it doesn't compare well with another crystal's in HSE06.", "Of the 1.51 that the ions add to the mean permittivity, 0.94 comes from the vibration at 209 cm⁻¹ (kinetic energy 60% Fe and 31% Te) and 0.25 from that at 213 cm⁻¹ (59% Ga and 36% Te). The lowest vibration that adds 0.1 or more is at 136 cm⁻¹ (50% Te and 43% Ag), and adds 0.11. The polar vibrations' mean frequency, weighted by what each adds and taken over inverse squares, is 195 cm⁻¹. That leaves out those under 131 cm⁻¹, which together add only 0.04.", "The lowest optical vibration's kinetic energy is 51% Te, 33% Ag and 15% Fe, and the highest one's 59% Ga and 36% Te.", "With so narrow a gap the electronic permittivity can be far off.", "Whether it has a gap depends on its magnetic state, since it is a metal in at least one other that was tried.", "For comparison, the crystal was relaxed again and calculated wholly in PBEsol, with a U of 3.5 eV on Fe, without dispersion forces. Its volume there is 1.3% larger. That gives a mean electronic permittivity of 10.70 and a static one of 12.3, with the lowest vibration at 41 cm⁻¹. That relaxation, and any run in PBEsol with phonons or Berry phases, count in this record's times, but not in its values."]}, "run_times": {"this_property": ["r²SCAN+rVV10 finite-difference Γ-point phonons with their ground state (8 atoms, 180 k-points, spin-polarised): 35 min on 16 vCPUs (AMD EPYC).", "r²SCAN+rVV10 single point with Berry-phase polarisation, 18 runs (8 atoms, 6×6×6 k-mesh, spin-polarised): 1.9 to 4.7 min each on 16 vCPUs (AMD EPYC), summing to 49 min.", "HSE06 single point (8 atoms, 32 k-points, spin-polarised): 71 s on 16 vCPUs (AMD EPYC).", "HSE06 DFPT permittivity and Born charges with their ground state (8 atoms, 32 k-points, spin-polarised): 63 min on 32 vCPUs (AMD EPYC).", "PBEsol+U single point, 8 runs (spin-polarised): from 15 s (16 atoms, 16 k-points, light settings) to 56 s (8 atoms, 180 k-points) on 4 vCPUs (AMD EPYC), summing to 4.3 min.", "PBEsol+U single point, 2 runs (16 atoms, 90 k-points, spin-polarised): 38 to 48 s each on 16 vCPUs (AMD EPYC).", "PBEsol+U search for the lowest filling of the orbitals, 3 runs (16 atoms, 8 k-points, spin-polarised, light settings): 20 to 72 s each on 4 vCPUs (AMD EPYC), summing to 2.1 min.", "PBEsol+U single point with band energies, 4 runs (8 atoms, 180 k-points, spin-polarised): from 23 s (bands at 40 k-points) to 44 s (bands at 110 k-points) on 16 vCPUs (AMD EPYC), summing to 2.1 min.", "PBEsol+U single point with band energies, 6 runs (8 atoms, 180 k-points, spin-polarised): from 49 s (bands at 25 k-points) to 68 s (bands at 30 k-points) on 4 vCPUs (AMD EPYC), summing to 5.8 min.", "PBEsol+U DFPT permittivity and Born charges with their ground state (8 atoms, 32 k-points, spin-polarised): 2.1 min on 16 vCPUs (AMD EPYC).", "PBEsol+U DFPT permittivity and Born charges with their ground state, 2 runs (8 atoms, spin-polarised): 6.6 min (5×5×5 k-mesh, 10×10×10 k-mesh for the field's response in a reduced basis) and 10 min (400 k-points, 960-point k-mesh for the field's response in a reduced basis) on 32 vCPUs.", "PBEsol+U relaxation (16 atoms, 3×3×3 k-mesh, spin-polarised, 5 steps): 32 s on 16 vCPUs (AMD EPYC).", "PBEsol+U DFPT Γ-point phonons, permittivity and Born charges with their ground state (8 atoms, 96 k-points, 192-point k-mesh for the field's response in a reduced basis, spin-polarised): 14 min on 16 vCPUs (AMD EPYC).", "Together these used 72 vCPU-hours."]}}